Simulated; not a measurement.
{"formula": "CaTaAs2", "space_group": "R-3m", "property": "electric field gradients and quadrupole couplings", "method": {"name": "r²SCAN", "program": "dft", "known_error": "In our tests on 74 crystals, none a known magnet or with a U, 83 quadrupole couplings lay typically 10% from the measured ones, but small ones can be far off, and in four salts with nearly degenerate d orbitals Fe's Mössbauer splittings were mostly 1.6 to 3 times too large."}, "notes": ["The gradients are for atoms at rest. Vzz is the tensor's principal value of largest size. A coupling is the size of eQVzz/h, for the isotope's tabulated quadrupole moment Q (Stone, IAEA, INDC(NDS)-0833, 2021).", "Spin–orbit coupling is left out, which can move the gradients at and beside Ta. In our tests it moved some heavy elements' by next to nothing, and Bi's in Bi₂Se₃ by over half.", "The gradients are those of the magnetic state, whose order, uneven filling of the orbitals or slight distortion can give a site a gradient or an asymmetry that the structure's symmetry forbids. Where it makes a site's atoms differ, the largest is given. An NQR line leaves out the hyperfine field of that order, which would split it."], "caution": "Some of these results are doubtful; see the notes after them.", "values": {"sites": {"Ca": {"Vzz_1e21_V_per_m2": 0.11, "asymmetry": 0.0, "isotope": "43Ca", "quadrupole_coupling_size_MHz": 0.108, "highest_NQR_line_MHz": 0.023}, "Ta": {"Vzz_1e21_V_per_m2": -14.7, "asymmetry": 0.0, "isotope": "181Ta", "quadrupole_coupling_size_MHz": 1129, "highest_NQR_line_MHz": 242}, "As": {"Vzz_1e21_V_per_m2": -4.22, "asymmetry": 0.0, "Vzz_axis": "along c", "isotope": "75As", "quadrupole_coupling_size_MHz": 31.7, "highest_NQR_line_MHz": 15.9}}}, "structure": {"cell": {"a": 3.788, "c": 20.39}, "sites": [["Ca", "3a", 0, 0, 0], ["Ta", "3b", 0, 0, 0.5], ["As", "6c", 0, 0, 0.24]], "relaxed_in": "r²SCAN", "starting_structure": "a calculated one from the Alexandria database"}, "ground_state": {"method": "r²SCAN", "program": "dft", "energy_above_hull_meV_per_atom": 69, "magnetic_order": "antiferromagnetic", "kind_of_order_is_decided_in_this_method": false}, "notes_on_the_results": {"notes": ["By Löwdin's projections, As's p orbital along the axis of Vzz holds 1.36 electrons, and the two across it 1.29 each on average. These counts move charge from anions to cations, so they compare only between sites with like neighbours, and to about 0.03 electron. In our tests an imbalance of under 0.2 electron followed the gradient poorly.", "At Ca and Ta, a coarser mesh of k-points may change the gradient by up to a quarter, or by 0.04 × 10²¹ V/m² where it is small.", "The remaining notes are on the crystal's structure and ground state.", "The magnetic order is undecided, since the lowest states are too close to rank with confidence. DFT often gives a metal weak moments that the real one lacks, so this one's may not be real."]}, "run_times": {"this_property": ["r²SCAN single point with electric field gradients, 2 runs (8 atoms, spin-polarised): 32 s (1,352 k-points) and 50 s (2,450 k-points) on 16 vCPUs (AMD EPYC).", "r²SCAN single point (8 atoms, 1,568 k-points, spin-polarised): 36 s on 16 vCPUs (AMD EPYC).", "Together these used 31 vCPU-minutes."]}}